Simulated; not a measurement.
{"formula": "NiSe2O5", "space_group": "Pbcn", "property": "magnetic ground state among collinear orders", "method": {"name": "r²SCAN+U (U = 2.4 eV on Ni)", "program": "dft", "known_error": "On oxides and halides with a U in our tests, it told rightly whether a magnet has a net moment or is an antiferromagnet in 158 of 184, missed measured ordered moments by 0.3 μB on average, and gave an order to 10 of 11 that really have none. Its competing phases and elements may have used any of our builds. Put on one zero, their energies agreed within 0.13 meV per atom in nine of ten, but about one magnetic run in fifty ended in another state."}, "notes": ["The moments are spins alone, and a site's is that within a sphere whose radius is about 0.4 of its atom's shortest bond.", "In our tests on oxides of divalent Mn or Ni, the gap in r²SCAN with a U was mostly too narrow, by up to 1.8 eV."], "caution": "Some of these results are doubtful; see the notes after them.", "values": {"magnetic_order": "antiferromagnetic", "kind_of_order_is_decided_in_this_method": true, "net_moment_μB_per_formula_unit": 0.0, "site_moments_μB": {"Ni": [1.72, -1.72]}, "list_of_orders": [{"order": "the ground state's order (spins opposed in all of the Ni–Ni pairs at 3.26 Å, none at 5.95 Å and all at 6.19 Å)", "energy_meV_per_magnetic_atom": -5.1}, {"order": "spins opposed in all of the Ni–Ni pairs at 3.26 Å, half at 5.95 Å and half at 6.19 Å", "energy_meV_per_magnetic_atom": -4.8}, {"order": "spins opposed in all of the Ni–Ni pairs at 3.26 Å, all at 5.95 Å and none at 6.19 Å", "energy_meV_per_magnetic_atom": -4.0}, {"order": "spins opposed in half of the Ni–Ni pairs at 3.26 Å, half at 5.95 Å and all at 6.19 Å", "energy_meV_per_magnetic_atom": -3.7}, {"order": "parallel spins", "energy_meV_per_magnetic_atom": 0}]}, "structure": {"cell": {"a": 6.803, "b": 10.342, "c": 5.979}, "sites": [["Ni", "4c", 0, 0.0632, 0.25], ["Se", "8d", 0.1327, 0.3454, 0.0263], ["O", "4c", 0, 0.4302, 0.25], ["O", "8d", 0.1555, 0.069, 0.5478], ["O", "8d", 0.1929, 0.2063, 0.1514]], "relaxed_in": "r²SCAN+U (U = 2.4 eV on Ni)", "starting_structure": "a calculated one from the Open Quantum Materials Database"}, "ground_state": {"method": "r²SCAN+U", "program": "dft", "energy_above_hull_meV_per_atom": 0}, "notes_on_the_results": {"notes": ["By their coarse meshes of k-points, the list's energies can be several meV off.", "Spins are opposed in all of the Ni–Ni pairs at 3.26 Å. The spins form alternating (101) layers, 2.2 Å apart.", "This is the lowest state found from 12 collinear starts. The list's distances and energies, per Ni, are from rougher runs with fewer k-points, on the structure relaxed from parallel spins. With the full k-points, and relaxed only where that promised a gain, this state lies 5.1 meV per Ni below parallel spins. Relaxing this order promised next to no gain, so its structure is the one to which the parallel start relaxed. The list leaves out further states, from −3.1 up."]}}